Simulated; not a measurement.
{"material": "amorphous SiO₂/largely crystalline HfO₂ with an oxide layer of 50% Be and 50% Tm", "family": "dipole layers between amorphous silica and largely crystalline hafnia", "design": {"dopant": "Be", "codopant": "Tm", "share": 50}, "added_cations_1e14_per_cm2": {"Be": 3.63, "Tm": 3.63}, "method": "Learned potentials made this structure. NEP89 quenched the two films, and PET-MAD relaxed them, and then, with every mass set to 25 u, melted the middle of the stack at 5000 K, held it at 3200 K for 4.5 ps, cooled it to 1400 K in 9 ps and then to 100 K, and relaxed it. r²SCAN in our DFT code at 500 eV (PAW, Γ point, dipole correction) then relaxed it for up to 12 steps, towards 0.12 eV/Å. Atoms tagged 0 stayed where the potentials put them, and those tagged 2 moved as one body. The undoped stacks' and crystalline oxides' values were calculated beforehand in our DFT code, with the same PAW files. A threshold shift is the vacuum step of a blank, which is the same stack with a layer of HfO₂, less this stack's. The learned potential is poor for open 4f shells, so it melted Lu in place of Tm, and only the DFT relaxation tells the two apart. There Tm is trivalent, with its 4f electrons held in the core, so their levels are left out of the gap.", "check_against_measurements": "This method missed its check: for six elements, differences between mean shifts were 0.32 V off, where 0.25 was allowed and predicting no change gives 0.44. That supports a large change's direction, and not its size. The other quantities are unchecked. No measured shift was compared for Be. No measured shift was compared for Tm.", "limits": "There is no silicon channel, gate metal or fixed charge, and the layer was put at the interface by hand. The potentials have no explicit long-range electrostatics. PET-MAD's energies favour large dipoles more than r²SCAN's do, so it probably exaggerates differences between layers. The slab's free faces can set its gap. The melt's height is fixed by an assumed volume for each oxide, which the added thickness mostly repeats.", "note": "This is one small glass. Its step scatters from glass to glass by 0.6 to 1.2 V, depending on the layer, so only the mean of many is a prediction. A state's shares are as our DFT code divides it among the atoms, and another division would give other shares.", "caution": "Some of these results are doubtful; see the notes after them.", "zero_of_the_shifts": "The blank only adds HfO₂ to HfO₂, which should shift nothing, yet its vacuum step lies 0.26 ± 0.05 V from that of the stack with no layer, for an unknown cause. So the zero of these shifts is unsure by about that much, and those from the blank were mostly more negative than the measured ones. This layer's mean shift is negative from the blank and positive from the stack with no layer, so the calculation doesn't show which way it moves a threshold.", "threshold_shift_of_all_cells_V": {"mean": -0.06, "standard_error": 0.083, "cells": 127, "mean_from_the_stack_with_no_layer": 0.203}, "r2SCAN": {"vacuum_step_hafnia_less_silica_eV": -2.081, "slab_gap_eV": 4.168, "highest_filled_state_shares": {"O": 0.95, "Si": 0.03, "Hf": 0.0, "Tm": 0.0, "Be": 0.02}, "lowest_empty_state_shares": {"O": 0.39, "Si": 0.0, "Hf": 0.61, "Tm": 0.0, "Be": 0.0}, "threshold_shift_V": 0.257, "largest_force_left_eV_per_angstrom": 0.147, "dopants": {"Be": {"effective_coordination_number": 3.14, "oxygen_bond_angstrom": 1.548, "share_of_its_oxygens_on_Si": 0.73, "share_of_its_oxygens_on_Hf": 0.18}, "Tm": {"effective_coordination_number": 5.06, "oxygen_bond_angstrom": 2.232, "share_of_its_oxygens_on_Si": 0.69, "share_of_its_oxygens_on_Hf": 0.31}}, "Si_O_Si_bridges": 38, "oxygens_on_one_Si": 20, "O_O_bonds": 0}, "structure_from_the_learned_potentials": {"cell_angstrom": [10.5, 10.5, 28.0], "elements": "O Si O O O O O O Si Si O O O Si O O O Si O O Si O O O Si Si O Si Si Si Si O O O O O O Si Si O Si O Si O O O O O Si Si O O O Si O O O Si O O Si O Si O O Si Si O O O O O Hf O O O Hf O O O O O O O O O Hf O Hf O O O O O O O Hf O O O O O Hf O Hf O O O Hf O Hf Hf Hf O O O Hf O Hf Hf O O O Hf Hf O Hf O Hf O O Hf O O O Hf O Hf Hf Hf O Hf O O Tm Be Tm O O O O Tm Be Be O O O O Tm O O Be", "tags": "110000110001111101010001101100011000100010010101110001001001010101101000212111222211222212122122111221111212222212121111211221222122111112122111111111111111111111", "positions_angstrom": [[7.131, 1.555, 13.209], [0.76, 1.127, 9.136], [7.84, 9.416, 5.508], [8.157, 5.403, 7.297], [1.144, 0.239, 5.754], [3.814, 4.537, 5.495], [5.807, 8.987, 10.418], [6.788, 0.814, 9.58], [5.002, 1.686, 6.03], [2.759, 5.348, 6.458], [5.724, 2.92, 5.284], [2.763, 2.472, 10.698], [4.275, 0.381, 9.548], [0.229, 4.199, 15.868], [6.973, 0.879, 18.354], [7.49, 5.24, 13.783], [7.448, 3.324, 8.805], [0.708, 9.314, 11.014], [1.737, 1.59, 7.876], [10.39, 10.205, 12.121], [8.158, 5.497, 5.669], [0.932, 2.723, 5.556], [3.029, 6.828, 5.876], [9.26, 4.95, 9.706], [10.051, 0.09, 13.611], [9.995, 9.21, 8.56], [10.02, 8.638, 10.066], [9.0, 5.722, 13.711], [6.322, 9.556, 6.074], [4.019, 7.942, 6.492], [8.679, 4.283, 8.347], [5.438, 5.832, 9.779], [8.57, 9.851, 13.97], [1.177, 5.092, 6.356], [6.14, 9.698, 7.692], [0.122, 8.522, 5.511], [8.892, 3.371, 11.866], [4.744, 5.787, 8.354], [5.435, 4.437, 5.738], [9.903, 0.354, 8.609], [4.075, 5.693, 13.872], [5.652, 0.36, 5.413], [0.051, 3.935, 6.134], [2.512, 5.705, 14.299], [9.838, 3.474, 7.529], [5.201, 2.805, 10.022], [8.956, 8.503, 7.547], [1.447, 10.458, 10.112], [9.774, 4.495, 11.177], [6.257, 2.271, 8.94], [4.578, 7.365, 7.928], [5.369, 8.294, 5.66], [9.338, 4.465, 5.18], [7.874, 8.331, 14.131], [8.583, 6.984, 5.269], [2.973, 9.179, 6.401], [0.299, 2.4, 9.97], [1.333, 9.26, 6.358], [5.412, 1.902, 7.575], [1.547, 8.133, 11.683], [9.041, 8.372, 5.926], [0.932, 4.452, 11.268], [1.845, 1.586, 6.257], [6.958, 8.206, 12.802], [5.596, 4.886, 7.301], [4.124, 1.702, 10.612], [5.693, 10.109, 9.216], [3.397, 1.702, 5.847], [9.438, 1.581, 13.851], [3.217, 5.222, 8.04], [0.969, 8.95, 7.915], [6.674, 5.241, 5.04], [6.489, 7.78, 22.534], [9.094, 7.271, 14.224], [10.445, 6.042, 22.907], [1.574, 8.008, 17.871], [7.827, 9.671, 17.195], [9.238, 2.632, 19.277], [2.387, 9.538, 22.954], [5.192, 9.529, 22.904], [2.706, 4.282, 21.13], [10.486, 4.293, 20.944], [4.161, 9.522, 19.331], [0.615, 10.199, 14.69], [2.388, 6.032, 22.948], [7.961, 0.783, 21.143], [6.487, 0.781, 22.53], [7.633, 9.534, 22.96], [2.54, 2.462, 17.199], [10.492, 0.784, 20.947], [4.947, 4.334, 14.211], [10.437, 2.545, 22.898], [2.711, 0.783, 21.139], [1.4, 5.855, 19.248], [5.242, 7.774, 20.945], [7.964, 7.787, 21.149], [1.185, 9.455, 16.41], [9.526, 3.708, 16.898], [7.117, 8.475, 15.554], [5.235, 4.279, 20.938], [2.381, 2.537, 22.949], [4.31, 1.547, 16.724], [5.049, 0.671, 18.529], [9.62, 9.613, 19.333], [10.459, 4.435, 18.818], [10.494, 7.799, 20.954], [7.276, 0.857, 15.784], [7.958, 4.289, 21.137], [3.826, 6.032, 21.421], [7.628, 2.534, 22.949], [9.076, 6.037, 21.433], [1.238, 4.286, 22.527], [2.605, 6.21, 17.711], [5.241, 0.776, 20.942], [1.602, 0.531, 17.584], [5.19, 6.025, 22.899], [5.319, 7.964, 18.726], [9.294, 0.813, 17.256], [10.269, 7.75, 18.784], [4.806, 8.645, 15.473], [5.186, 2.532, 22.896], [9.73, 8.619, 16.966], [4.354, 7.227, 17.111], [1.244, 7.787, 22.537], [1.238, 0.786, 22.532], [4.232, 6.084, 19.271], [3.827, 9.533, 21.426], [7.633, 6.03, 22.958], [9.071, 2.538, 21.424], [5.519, 9.579, 17.232], [10.443, 9.545, 22.918], [3.822, 2.533, 21.419], [4.04, 2.413, 19.22], [6.659, 3.681, 18.219], [5.262, 10.175, 14.21], [7.852, 2.446, 17.138], [6.865, 3.295, 15.554], [6.484, 4.282, 22.526], [10.46, 1.037, 18.832], [9.08, 9.538, 21.438], [2.712, 7.785, 21.142], [4.948, 4.177, 18.844], [1.242, 2.785, 18.702], [9.24, 6.048, 19.215], [5.438, 1.808, 14.744], [1.448, 3.11, 10.637], [5.637, 7.027, 11.407], [4.604, 1.175, 12.067], [0.856, 5.318, 16.893], [1.35, 3.034, 15.717], [10.101, 4.822, 14.525], [1.705, 6.176, 12.367], [6.478, 4.434, 14.592], [7.991, 0.89, 14.404], [2.881, 8.992, 15.61], [9.647, 5.831, 12.202], [7.249, 8.232, 18.5], [3.469, 4.309, 17.407], [6.163, 10.34, 12.27], [3.912, 6.042, 12.23], [4.924, 6.993, 14.36], [8.471, 2.33, 12.812]]}, "structure_after_r2SCAN": {"cell_angstrom": [10.5, 10.5, 28.0], "elements": "O Si O O O O O O Si Si O O O Si O O O Si O O Si O O O Si Si O Si Si Si Si O O O O O O Si Si O Si O Si O O O O O Si Si O O O Si O O O Si O O Si O Si O O Si Si O O O O O Hf O O O Hf O O O O O O O O O Hf O Hf O O O O O O O Hf O O O O O Hf O Hf O O O Hf O Hf Hf Hf O O O Hf O Hf Hf O O O Hf Hf O Hf O Hf O O Hf O O O Hf O Hf Hf Hf O Hf O O Tm Be Tm O O O O Tm Be Be O O O O Tm O O Be", "tags": "110000110001111101010001101100011000100010010101110001001001010101101000212111222211222212122122111221111212222212121111211221222122111112122111111111111111111111", "positions_angstrom": [[7.246, 1.594, 12.932], [0.744, 1.161, 9.125], [7.84, 9.416, 5.508], [8.157, 5.403, 7.297], [1.144, 0.239, 5.754], [3.814, 4.537, 5.495], [5.865, 8.941, 10.33], [6.796, 0.838, 9.574], [5.002, 1.686, 6.03], [2.759, 5.348, 6.458], [5.724, 2.92, 5.284], [2.735, 2.571, 10.708], [4.373, 0.418, 9.837], [0.221, 4.489, 15.56], [6.974, 1.196, 18.06], [7.424, 5.623, 13.414], [7.448, 3.324, 8.805], [0.667, 9.43, 11.007], [1.737, 1.59, 7.876], [10.275, 10.393, 11.992], [8.158, 5.497, 5.669], [0.932, 2.723, 5.556], [3.029, 6.828, 5.876], [9.302, 5.062, 9.602], [10.151, 0.388, 13.487], [9.995, 9.21, 8.56], [10.028, 8.666, 10.074], [8.977, 6.006, 13.431], [6.322, 9.556, 6.074], [4.019, 7.942, 6.492], [8.679, 4.283, 8.347], [5.427, 5.858, 9.791], [8.783, 10.084, 14.065], [1.177, 5.092, 6.356], [6.14, 9.698, 7.692], [0.122, 8.522, 5.511], [8.845, 3.632, 11.786], [4.744, 5.787, 8.354], [5.435, 4.437, 5.738], [9.903, 0.354, 8.609], [4.093, 5.925, 13.704], [5.652, 0.36, 5.413], [0.051, 3.935, 6.134], [2.608, 6.033, 14.333], [9.838, 3.474, 7.529], [5.206, 2.896, 9.971], [8.956, 8.503, 7.547], [1.469, 10.514, 10.092], [9.793, 4.68, 11.08], [6.252, 2.291, 8.92], [4.578, 7.365, 7.928], [5.369, 8.294, 5.66], [9.338, 4.465, 5.18], [7.995, 8.619, 13.996], [8.583, 6.984, 5.269], [2.973, 9.179, 6.401], [0.285, 2.442, 9.954], [1.333, 9.26, 6.358], [5.412, 1.902, 7.575], [1.504, 8.318, 11.782], [9.041, 8.372, 5.926], [0.927, 4.554, 11.231], [1.845, 1.586, 6.257], [7.124, 8.575, 12.647], [5.596, 4.886, 7.301], [4.134, 1.893, 10.689], [5.708, 10.114, 9.207], [3.397, 1.702, 5.847], [9.487, 1.85, 13.713], [3.217, 5.222, 8.04], [0.969, 8.95, 7.915], [6.674, 5.241, 5.04], [6.484, 8.132, 22.192], [9.163, 7.496, 14.05], [10.441, 6.393, 22.566], [1.643, 8.34, 17.606], [7.848, 9.989, 16.938], [9.237, 2.964, 18.945], [2.383, 9.89, 22.613], [5.188, 9.881, 22.562], [2.701, 4.634, 20.789], [10.482, 4.645, 20.602], [4.14, 9.87, 18.995], [0.888, 10.628, 14.406], [2.383, 6.384, 22.607], [7.957, 1.135, 20.801], [6.483, 1.132, 22.189], [7.629, 9.886, 22.618], [2.558, 2.778, 16.88], [10.488, 1.136, 20.605], [4.979, 4.59, 14.035], [10.433, 2.897, 22.556], [2.707, 1.134, 20.798], [1.421, 6.168, 18.86], [5.238, 8.126, 20.604], [7.96, 8.139, 20.808], [1.27, 9.757, 16.127], [9.523, 4.009, 16.58], [7.151, 8.676, 15.37], [5.23, 4.631, 20.596], [2.377, 2.888, 22.608], [4.307, 1.855, 16.375], [5.049, 0.998, 18.176], [9.6, 9.946, 18.986], [10.467, 4.772, 18.474], [10.49, 8.15, 20.613], [7.238, 1.105, 15.531], [7.954, 4.64, 20.796], [3.821, 6.383, 21.079], [7.624, 2.886, 22.607], [9.072, 6.389, 21.092], [1.233, 4.638, 22.185], [2.617, 6.528, 17.285], [5.236, 1.128, 20.601], [1.638, 0.845, 17.29], [5.186, 6.377, 22.558], [5.301, 8.295, 18.406], [9.312, 1.147, 16.927], [10.324, 8.066, 18.46], [4.866, 8.86, 15.178], [5.182, 2.884, 22.554], [9.812, 8.948, 16.657], [4.469, 7.434, 16.759], [1.239, 8.139, 22.196], [1.234, 1.138, 22.19], [4.195, 6.429, 18.94], [3.823, 9.885, 21.084], [7.629, 6.382, 22.616], [9.067, 2.89, 21.082], [5.504, 9.877, 16.919], [10.439, 9.897, 22.576], [3.818, 2.885, 21.078], [4.047, 2.758, 18.871], [6.604, 4.013, 17.782], [5.282, 10.372, 13.968], [7.847, 2.741, 16.787], [7.026, 3.526, 15.095], [6.479, 4.633, 22.184], [10.467, 1.379, 18.497], [9.076, 9.889, 21.096], [2.708, 8.137, 20.8], [4.939, 4.532, 18.492], [1.237, 3.119, 18.362], [9.26, 6.387, 18.889], [5.438, 2.041, 14.347], [1.413, 3.195, 10.607], [5.744, 7.035, 11.451], [4.66, 1.601, 12.196], [0.812, 5.657, 16.545], [1.361, 3.35, 15.406], [10.098, 5.072, 14.189], [1.648, 6.336, 12.363], [6.529, 4.691, 14.259], [8.041, 1.074, 14.216], [2.926, 9.129, 15.357], [9.646, 6.111, 11.946], [7.226, 8.57, 18.234], [3.458, 4.625, 17.076], [6.121, 10.495, 12.011], [3.805, 6.112, 12.078], [5.027, 7.256, 13.912], [8.514, 2.487, 12.639]]}, "notes_on_the_results": {"known_limit": "Where our DFT code holds a lanthanide's 4f shell in the core, it uses pslibrary's PAW files with an added f projector. That projector was set by agreement with VASP, so a repeat in VASP isn't wholly independent. "}, "run_times": ["melt and quench of 2 cells with the learned potential PET-MAD, 64 runs (162 atoms): 2,083 to 5,245 s each on 4 vCPUs (AMD EPYC, Intel Xeon).", "r²SCAN relaxation in our DFT code, 128 runs (162 atoms): 116 to 1,040 s each on 16 vCPUs (AMD EPYC, Intel Xeon).", "HSE06 single point in our DFT code, 4 runs (162 atoms): 441 to 1,067 s each on 16 vCPUs (AMD EPYC, Intel Xeon)."]}